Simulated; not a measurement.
{"formula": "LaCu2Ga3", "space_group": "P6/mmm", "property": "optical response and colour of a metal", "method": {"name": "r²SCAN", "program": "dft", "known_error": "In our tests on 21 metals, its reflectance near 633 nm missed the measured one by 4 percentage points in the median, but by 19 to 28 in copper, TiN and AuAl₂, and in an earlier test by 38 in VN."}, "notes": ["The spectrum is that of independent particles, without local fields or spin–orbit coupling. The free electrons' damping isn't calculated, but taken as 0.1 eV. The transitions between bands are smeared by 0.1 eV, and their lifetimes, which would smooth peaks and dips, are left out.", "A reflectance is a flat surface's at normal incidence, and the colour is that of its mirror reflection in daylight. They and ε are means over polarisations. The film is free-standing and has that mean ε, and the sunlight is AM1.5G. The sphere is far smaller than the wavelength, and a value for a range is a mean over photon energy.", "r²SCAN puts the filled d bands of Cu too high, so any transitions from them begin too low, in a true metal by some tenths of an eV. r²SCAN misplaces the f levels of La, so the transitions from or to them are unreliable.", "The lowest plasmon is taken as the first energy at which ε₁ rises through zero with an ε₂ under 2, or under 5 if that zero is sharp. The strongest peak of energy loss can lie far higher. Over 8 eV ε₁ often grazes zero, so the plasmon can be many eV wide, and another zero could have counted. Its energy hasn't been tested against measurement."], "structure": {"cell": {"a": 5.407, "c": 4.095}, "sites": [["La", "1a", 0, 0, 0], ["Cu", "2c", "1/3", "2/3", 0], ["Ga", "3g", 0.5, 0, 0.5]], "relaxed_in": "r²SCAN", "starting_structure": "a calculated one from the Open Quantum Materials Database"}, "values": {"unscreened_plasma_energy_of_free_electrons_eV": 5.18, "least_unscreened_plasma_energy_over_polarisations_eV": 5.0, "polarisation_of_plasmon_and_onset": "none, as they are those of the mean ε", "lowest_plasmon_eV": 13.79, "interband_onset_eV": null, "reflectance_percent": {"450 nm": 55, "550 nm": 60, "633 nm": 65, "650 nm": 66}, "permittivity_at_633_nm": {"ε1": -9.8, "ε2": 25}, "interband_ε2": {"0.5 eV": 23, "0.75 eV": 20, "1 eV": 29, "1.25 eV": 35, "1.5 eV": 39, "2 eV": 23, "3 eV": 15, "5 eV": 9.3}, "plasmonic_quality_−ε1/ε2_at_633_nm": 0.4, "colour_CIELAB": {"L*": 82, "a*": 3, "b*": 5, "C*": 6}, "sunlight_absorbed_by_an_opaque_piece_percent": 38, "daylight_through_a_10_nm_film_percent": 22, "width_of_hyperbolic_range_eV": 0.0, "absorption_of_a_small_sphere_in_water_um2_per_um3": {"400 to 700 nm": 14, "700 to 1350 nm": 3.7}, "mean_interband_ε2_from_800_to_2500_nm": 29}, "ground_state": {"method": "r²SCAN", "program": "dft", "energy_above_hull_meV_per_atom": 46, "magnetic_order": "none"}, "notes_on_the_results": {"notes": ["The free electrons' plasma energy is 5.18 eV (5.3 across c and 5.0 along c). The mean ε₁ first rises through zero at 0.88 eV, but with an ε₂ of 29 that is too damped to count as a plasmon. The lowest zero that is sharp, or has little loss, is the plasmon at 13.79 eV.", "Up to 8 eV, the mean ε₂ of the transitions between bands has a local peak of 41 at 1.6 eV. It is already over 1 at 0.3 eV, the lowest energy that is looked at, so no onset is given. A clear window, in which it stays under 1 just above the plasmon, is looked for only where the plasmon lies under 5 eV.", "The absorption of a small sphere of it in water has no strong, clear peak between 0.5 and 5 eV, but rises to 57 μm² per μm³ by 5 eV. The sphere's plasmon needs ε₁ near −3.5 and a small ε₂.", "From 2.40 eV to 2.72 eV, ε₁ is negative for one polarisation and positive for another, and that is the widest of several such stretches. But to count as hyperbolic it has to be larger in size than ε₂ in both, and no such range is 0.05 eV wide. Within that stretch it comes nearest at 2.56 eV, where ε is −4.4 + 17i across c and 1.5 + 17i along c."]}, "run_times": {"this_property": ["r²SCAN single point with independent-particle optics (6 atoms, 704 k-points, 90 bands, k·p interpolation between the k-points): 44 s on 4 vCPUs (AMD EPYC)."]}}